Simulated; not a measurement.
{"formula": "Sr2CeNpS6", "space_group": "P2_1/c", "property": "Bader charges", "method": {"name": "r²SCAN+rVV10, with Bader's analysis of the density", "program": "our DFT code", "known_error": "In our tests on over 100 crystals, our DFT code's and VASP's mean charges of an element differed by 0.01 e in the median, and by about 0.3 e at most, in perchlorates, where our DFT code's match a calculation with all the electrons."}, "notes": ["A Bader charge is not an oxidation state: in a salt it's usually smaller, and in an alloy it also counts how the atoms share the space.", "Our own script averages the atoms' charges, and gives any maximum of the density on a bond between two like atoms of a non-metal or metalloid to those atoms.", "The values leave out spin–orbit coupling.", "The remaining notes are on the crystal's structure and ground state.", "r²SCAN leaves the 4f electron of trivalent Ce at the Fermi level, which can make an insulator a metal. A partly filled 4f shell has several states in r²SCAN, and a calculation can end in one that is up to 0.1 eV per atom above the lowest.", "A partly filled 5f shell has several states in r²SCAN, and a calculation can end in one that is up to 0.1 eV per atom above the lowest, with another gap and another ranking of the magnetic orders.", "The ground state's moments on neptunium are the spins alone, without the orbital moments that spin–orbit coupling brings. The real moments on neptunium, and their order, may be quite different, or they may vanish.", "r²SCAN puts the filled 5f levels of neptunium too high and the empty ones too low, so the real gap may be much wider than r²SCAN's.", "With spin–orbit coupling a gap in r²SCAN+rVV10 is usually too narrow, so it needn't be nearer the real one than the gap without.", "r²SCAN+rVV10 can choose the wrong magnetic order, or give one to a crystal that really has none."], "caution": "The crystal's structure or ground state is in some doubt; see the notes after the results.", "values": {"mean_charges_e": {"Sr": 1.57, "Ce": 1.97, "Np": 2.05, "S": -1.19}, "mean_basin_volumes_Å3": {"Sr": 19.3, "Ce": 18.2, "Np": 18.8, "S": 31.1}}, "structure": {"cell": {"a": 6.927, "b": 7.467, "c": 12.282, "beta": 124.32}, "sites": [["Sr", "4e", 0.2777, 0.0813, 0.75], ["Ce", "2a", 0, 0, 0], ["Np", "2d", 0.5, 0, 0.5], ["S", "4e", 0.1322, 0.041, 0.2517], ["S", "4e", 0.2511, 0.6918, 0.0622], ["S", "4e", 0.377, 0.195, 0.0624]], "relaxed_in": "r²SCAN+rVV10", "starting_structure": "a calculated one from the Alexandria database"}, "ground_state": {"method": "r²SCAN+rVV10", "program": "our DFT code", "energy_above_hull_meV_per_atom": 45, "magnetic_order": "ferromagnetic", "kind_of_order_is_decided_in_this_method": false}, "notes_on_the_results": {"notes": ["The remaining notes are on the crystal's structure and ground state.", "The magnetic order is undecided, since the lowest states are too close to rank with confidence.", "The gap depends on the order: in r²SCAN+rVV10 and on the same k-points, another state, with opposed spins and no net moment, has a gap that is 0.15 eV wider.", "Its Ce comes out tetravalent, with no moment, which is doubtful in a compound without N, O, F or Cl: in our tests Ce was trivalent in all 30 such compounds that had a gap and a measured structure, though most of their formulas ask for that. So the real crystal, if it exists, may have moments on Ce, and then a narrower gap or none, whatever the method's usual error."]}, "run_times": {"this_property": ["Our DFT code, r²SCAN+rVV10 single point with Bader charges (20 atoms, 72 k-points, spin-polarised): 3.4 min on 16 vCPUs (Intel Xeon)."]}}